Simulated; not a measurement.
{"formula": "La2RhRuO8", "space_group": "P-1", "property": "band gap", "method": {"name": "HSE06, without phonons or spin–orbit coupling", "program": "dft", "known_error": "In our one test on a magnet of a 4d or 5d metal HSE06's gap was about 2 eV wider than the measured one, and in 44 magnetic insulators of 3d metals it missed by 0.7 eV on average."}, "notes": ["Whether the gap is direct is judged in the zone of the magnetic cell, which is 4 times as large as the crystal's primitive cell and folds its bands.", "The remaining notes are on the crystal's structure and ground state.", "The ground state leaves out spin–orbit coupling, which is strong on Rh and Ru, and can change or remove the moments, and with them the order and any gap.", "r²SCAN can choose the wrong magnetic order, or give one to a crystal that really has none."], "caution": "Some of these results are doubtful; see the notes after them.", "structure": {"cell": {"a": 5.176, "b": 6.057, "c": 6.039, "alpha": 76.41, "beta": 75.07, "gamma": 69.93}, "sites": [["La", "2i", 0.3846, 0.3479, 0.8037], ["Rh", "1a", 0, 0, 0], ["Ru", "1b", 0, 0, 0.5], ["O", "2i", 0.2081, 0.6704, 0.0316], ["O", "2i", 0.2156, 0.0689, 0.6814], ["O", "2i", 0.2401, 0.6774, 0.5225], ["O", "2i", 0.232, 0.0601, 0.1857]], "relaxed_in": "r²SCAN", "starting_structure": "a calculated one from the Alexandria database"}, "values": {"band_gap_eV": 1.28, "gap_type": "direct", "least_direct_gap_eV": 1.28}, "ground_state": {"method": "r²SCAN", "program": "dft", "energy_above_hull_meV_per_atom": 91, "band_gap_eV": 0.2, "magnetic_order": "antiferromagnetic"}, "notes_on_the_results": {"notes": ["HSE06 can hold up moments and open a false gap in a compound of a 4d or 5d metal that is really a metal, as many ruthenates and molybdates are.", "The remaining notes are on the crystal's structure and ground state.", "In its magnetic order, a distortion shifts atoms by up to 0.02 Å, which is averaged out in the structure that is given."]}, "run_times": {"this_property": ["HSE06 single point with band energies (48 atoms, 12 k-points, bands at 4 k-points, spin-polarised): 99 s on 32 vCPUs (AMD EPYC)."]}}